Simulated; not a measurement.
{"formula": "ZnIn2Se4", "space_group": "I-4", "property": "band gap", "method": {"name": "HSE06, without phonons or spin–orbit coupling, but for the values that name the coupling", "program": "dft", "known_error": "In our tests on 150 semiconductors to which it gave 1 to 4 eV, HSE06 missed the measured gap by 0.3 eV on average, and was up to about 1 eV too narrow in ionic ones."}, "notes": ["The change that spin–orbit coupling makes to the gap is from HSE06 made self-consistent with it.", "In our tests on 16 gaps under 4 eV, HSE06 with the coupling was 0.2 eV narrower than measured on average, and it can be 1 eV narrower in an ionic crystal."], "structure": {"cell": {"a": 5.705, "c": 11.526}, "sites": [["Zn", "2a", 0, 0, 0], ["In", "2b", 0, 0, 0.5], ["In", "2c", 0, 0.5, 0.25], ["Se", "8g", 0.2154, 0.2634, 0.8685]], "relaxed_in": "r²SCAN+rVV10", "starting_structure": "a measured one from the Crystallography Open Database"}, "values": {"band_gap_eV": 1.95, "gap_type": "direct", "valence_top_at": "Γ", "conduction_bottom_at": "Γ", "least_direct_gap_eV": 1.95, "band_gap_with_spin_orbit_eV": 1.8, "least_direct_gap_with_spin_orbit_eV": 1.8}, "measured": ["The measured band gap is 1.82 eV, at an unstated temperature, taken here to be of the form with space group I-4 (quoted by Kim et al., Scientific Data, 2020).", "A measured gap includes the effects of vibrations and of spin–orbit coupling, which usually narrow it, and an optical one is lower again by the exciton's binding. Where the gap is indirect, a value that isn't said to be direct or indirect may be the lowest direct gap.", "Measured: band gap 1.82 eV (defect chalcopyrite, 298 K).", "Measured: band gap 1.82 eV (defect chalcopyrite, photoelectric).", "Measured: smallest direct gap 1.82 eV (thiogallate, 300 K, optical)."], "ground_state": {"method": "r²SCAN+rVV10", "program": "dft", "energy_above_hull_meV_per_atom": 0, "band_gap_eV": 1.47, "magnetic_order": "none"}, "run_times": {"this_property": ["HSE06 single point (7 atoms, 75 k-points): 20 s on 16 vCPUs (AMD EPYC).", "r²SCAN+SOC single point with band energies (7 atoms, 32 k-points, with a search for the band edges): 28 s on 16 vCPUs (AMD EPYC).", "HSE06+SOC single point (7 atoms, 75 k-points): 5.0 min on 16 vCPUs (AMD EPYC).", "r²SCAN single point, 2 runs (7 atoms): 9 s (200 k-points) and 10 s (4×4×4 k-mesh) on 4 vCPUs (AMD EPYC).", "r²SCAN single point with band energies, 2 runs (7 atoms, 4×4×4 k-mesh): 5 s (bands at 3 k-points) and 14 s (bands at 62 k-points) on 4 vCPUs (AMD EPYC).", "Together these used 95 vCPU-minutes."]}}